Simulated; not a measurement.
{"formula": "Li3NbO4", "space_group": "P2/c", "property": "point defect", "of": {"defect": "Nb vacancy"}, "method": {"name": "HSE06 supercell at one k-point, with the atoms held where r²SCAN left them after a search in PBEsol, and corrected for its size", "program": "VASP 6.6.1, with our DFT code for the band gap and the permittivities, and pydefect 0.10.1 for the correction"}, "notes": ["Charges from +3 to −5 were calculated, in a supercell of 96 atoms whose images lie 9.8 Å apart. There, at one mean-value k-point, away from Γ, VASP relaxed 81 defect structures with PBEsol, and then, with r²SCAN, the best at each charge that the defect held. A relaxation stops, often at its first step in the second functional, once it is predicted to gain under 4 meV more in the first or 8 meV in the second, and that gain is counted. One that runs out of steps may have up to 50 meV left. The size correction (after Kumagai and Oba) uses a static permittivity of 15 to 29 by axis.", "Each charge's spin was chosen at a k-point that splits degenerate levels, and in PBEsol unless another came close there, so a higher one may be the true one. Only the nearest neighbours are listed, so longer bonds may be left out.", "In such a compound of Nb, HSE06's gap may be too wide as well as too narrow, and the levels' depths err with it.", "The remaining notes are on the crystal's structure and ground state.", "In a wide-gap oxide of Ti, V, Nb, Ta, Mo or W, the gap in r²SCAN is typically 0 to 15% below the measured edge of absorption, by our tests."], "caution": "Some of these results are doubtful; see the notes after them.", "values": {"host_band_gap_eV": 5.48, "stable_charges": null, "transition_levels": [{"charges": "+3/+1", "above_valence_band_eV": null, "below_conduction_band_eV": null}, {"charges": "+1/0", "above_valence_band_eV": 1.36, "below_conduction_band_eV": 4.12}, {"charges": "0/-1", "above_valence_band_eV": 1.95, "below_conduction_band_eV": 3.53}, {"charges": "-1/-2", "above_valence_band_eV": 2.39, "below_conduction_band_eV": 3.09}, {"charges": "-2/-3", "above_valence_band_eV": null, "below_conduction_band_eV": null}, {"charges": "-3/-5", "above_valence_band_eV": 3.41, "below_conduction_band_eV": 2.07}]}, "structure": {"cell": {"a": 5.11, "b": 6.009, "c": 5.109, "beta": 108.78}, "sites": [["Li", "2e", 0, 0.0884, 0.25], ["Li", "2e", 0, 0.6283, 0.25], ["Li", "2f", 0.5, 0.8713, 0.25], ["Nb", "2f", 0.5, 0.3416, 0.25], ["O", "4g", 0.257, 0.136, 0.0172], ["O", "4g", 0.2749, 0.3901, 0.4976]], "relaxed_in": "r²SCAN", "starting_structure": "a calculated one from the Open Quantum Materials Database"}, "ground_state": {"method": "r²SCAN", "program": "our DFT code", "energy_above_hull_meV_per_atom": 6, "magnetic_order": "none"}, "notes_on_the_results": {"notes": ["VASP then ran HSE06 on nine of the defect's structures and on the perfect cell, with the atoms held. Those are the states that were stable in r²SCAN or might become so, and the hybrid hasn't tested any other charge. The valence-band top is the perfect cell's highest level, moved by r²SCAN's step from its k-point to the true top, and the gap of 5.5 eV is HSE06's by our DFT code.", "The study in r²SCAN has these doubts. At a charge of +2, but for the move of the valence-band top to HSE06's, holes are bound hardly more deeply than in the perfect crystal, if at all, and may lie on the host. So that charge isn't counted. With the Fermi level at the conduction-band bottom, Li on Nb's site and a distant vacancy of Li together cost 2.0 eV less, so there this vacancy may turn into such a pair. Whether a charge more positive than 0 is stable isn't known, since that turns on an energy that this method can't give. The hybrid ran only on its structures, so a level beside a charge of +2 isn't settled here either.", "A hybrid can put a charge's structures and spins in another order than r²SCAN does, and tends to favour bonds between anions. So any other one that r²SCAN had relaxed was to be repeated too, if by r²SCAN's differences of energy it would come within 0.2 eV of being stable in HSE06, or within 0.8 eV where it has more such bonds than r²SCAN's choice. That added two runs, at a charge of +2 and 0. For the charge of +2, a state with one more such bond lies 0.26 eV below the first one that HSE06 ran, and takes its place. r²SCAN had put it 0.27 eV above its own choice.", "As the Fermi level rises through the gap, the defect's charge seems to go from +3 to +1, then 0, then −1, then −2, then −3, then −5. (+3/+1) isn't settled, and came out 1.03 eV above the valence-band top and 4.45 eV below the conduction-band bottom. It takes more than one electron at once, but there the charge +2 lies 0.00 eV higher, so near that a negative U isn't shown. (+1/0) lies 1.36 eV above the valence-band top and 4.12 eV below the conduction-band bottom. (0/−1) lies 1.95 eV above the valence-band top and 3.53 eV below the conduction-band bottom. (−1/−2) lies 2.39 eV above the valence-band top and 3.09 eV below the conduction-band bottom. (−3/−5) lies 3.41 eV above the valence-band top and 2.07 eV below the conduction-band bottom. It takes more than one electron at once, but there the charge −4 lies 0.00 eV higher, so near that a negative U isn't shown.", "At a charge of −5, its 6 nearest O (at first 1.88 to 2.15 Å away) move about 0.2 Å outwards. At a charge of −3, its 6 nearest O (at first 1.88 to 2.15 Å away) move by up to 0.3 Å outwards and 0.4 Å inwards, and two O have formed a bond of 1.55 Å. At a charge of −2, with one unpaired electron and 95% of the atoms' spin on two O, its 6 nearest O (at first 1.88 to 2.15 Å away) move by up to 0.3 Å outwards and 0.6 Å inwards, and two O have formed a bond of 1.34 Å. At a charge of −1, one O atom nearby moves 1.7 Å, into the empty site, and then has 2 O at 1.47 to 1.50 Å. At a charge of 0, with one unpaired electron and 95% of the atoms' spin on three O, one O atom nearby moves 1.7 Å, into the empty site, and then has 2 O at 1.35 to 1.38 Å. At a charge of +1, one O atom nearby moves 1.3 Å towards the site, and then has 2 O at 1.41 to 1.51 Å, while one other O atom moves 1.3 Å towards the site, and 4 atoms have between them formed 3 O–O bonds of 1.41 to 1.51 Å. At a charge of +3, with two unpaired electrons and 75% of the atoms' spin on two O, one O atom nearby moves 1.6 Å, and then has 1 O at 1.28 Å, while one other O atom moves 1.5 Å, and 5 atoms have between them formed 3 O–O bonds of 1.28 to 1.43 Å.", "At a charge of +3, HSE06 leaves a force of 1.2 eV/Å, net of any in the perfect cell, on an atom, so that state might gain up to some tenths of an eV by relaxing.", "At a charge of −1 at least one starting structure didn't settle, or rearranged the whole cell, and is left out. At a charge of −3 or above, the vacancy's holes can bond the anions around it in many ways. So further starting structures brought those anions together, or moved one towards the empty site. The most promising new structures, if any, were also relaxed in r²SCAN, and count where it finds them clearly lower. A still lower one isn't ruled out. At a charge of −5 the correction for the cell's size is 3.8 eV. It takes the charge as a point, and hasn't been tested here at so high a charge, so what rests on that state is less sure than usual.", "Separate calculations, on this crystal or similar ones, suggest that, at a charge of −3, −4 or −5, the vacancy may have a lower structure than this search found, in which an atom of another element has left its own site for the empty one. So the values that this is estimated to change most aren't given, and others may be off by some tenths of an eV. The other values and notes are for the structures that were found, which may persist behind a barrier that wasn't calculated.", "The remaining notes are on the crystal's structure and ground state.", "The crystal lies 6 meV per atom above another structure of this formula, a measured one (COD 2009724) in space group I-43m."], "on_the_method": {"known_error": "This sort of defect wasn't checked systematically, but donors' levels deeper than 0.1 eV were 0.3 eV from measured ones on average, and anion vacancies' 0.5 eV."}}, "run_times": {"this_property": ["Our DFT code, r²SCAN single point (16 atoms, 60 k-points): 5 s on 4 vCPUs (Intel Xeon).", "Our DFT code, HSE06 single point with band energies (16 atoms, 45 k-points, bands at 6 k-points): 29 s on 16 vCPUs (AMD EPYC).", "Our DFT code, r²SCAN single point with band energies (16 atoms, 144 k-points, bands at 4 k-points): 9 s on 4 vCPUs (Intel Xeon).", "Our DFT code, r²SCAN DFPT Γ-point phonons, permittivity and Born charges with their ground state (16 atoms, 60 k-points, further k-points of its own for the field's response): 24 s on 16 vCPUs (AMD EPYC).", "pydefect, finite-size charge corrections, 98 runs: 1 to 4 s each on 4 vCPUs, summing to 3.5 min.", "Its runs, timed or not, include those on the perfect crystal, and the semilocal search for the defect's structures."]}}